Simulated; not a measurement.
{"reaction": "MoO2F2 + NH3 → MoO2F(NH2) + HF", "what": "Exchange of F in difluorodioxomolybdenum with NH3, in the gas", "ligands": {"NH2": "amido"}, "about": "Each species is calculated as one uncharged molecule in vacuum, in its lowest form found, whatever its form in a real solid, liquid or vapour. Molecules are chosen to fill series, and some have never been made.", "series": ["Exchange of X in MoO2X2 with NH3, in the gas", "Exchange of F in MoO2F2 with a co-reactant, in the gas"], "method": {"program": "The DFT code, in Gaussian basis sets, with all electrons and scalar relativity (X2C).", "structures": "Shapes, conformers and spins were searched with the learned potential OrbMol-v2. The lowest few of each spin were then relaxed in PBE0-D3(BJ), which also gave the harmonic vibrations. That used x2c-TZVPPall on C and H, and the energies' basis on other atoms.", "energies": "Single points on those structures, each with a search for lower electronic states, in x2c-TZVPPall (quadruple zeta from K on) with added diffuse functions, and with no counterpoise correction. Open shells are unrestricted, and so is a singlet where that lowers it. Each species has the spin that is lowest in ωB97M-V, which is the main method. ωB97M(2) is a double hybrid.", "CCSD(T)": "On restricted Hartree–Fock orbitals, in x2c-TZVPPall, plus MP2's change on going to x2c-QZVPPall with added diffuse functions. Hf to Hg instead have cc-pwCVTZ-PP and cc-pwCVQZ-PP, with core potentials. The valence is correlated, with any shells just under it, and the rest is frozen. It isn't extrapolated to a complete basis.", "thermal_terms": "An ideal gas at 1 bar, of rigid rotors with PBE0-D3(BJ)'s unscaled harmonic vibrations. The entropy of modes under about 100 cm⁻¹ is damped by Grimme's formula. Only one conformer counts, so entropies and free energies of floppy molecules are rough. All the methods share these terms, and the spin–orbit shift.", "charges_and_bond_orders": "Intrinsic charges and spin populations come from the DFT code's own form of intrinsic atomic orbitals, and bond orders are Wiberg–Mayer indices in similar orbitals.", "spin_orbit_coupling": "Its shift is that of self-consistent two-component PBE0, in a triple-zeta basis with spin–orbit core potentials on heavy atoms. A light degenerate radical has its first-order lowering instead, and a free F, Cl or Br atom has its hydride's shift plus that lowering (an atom's from the DFT code's built-in PBE atom)."}, "check_against_measurements": "This reaction counts as unchecked, as the check had too few cases like it. On 30 measured exchange enthalpies (nearly all the mean, per ligand, of replacing all of a centre's halides, methyls or hydrides with HF or water), ωB97M-V is off by a mean of 5 kJ/mol (11%), and passes the marks that were set beforehand.", "check_of_the_search": "Of 139 random reactions that were searched again, with 2.5 times the effort and other random starts, 0 of 263 species and 2 of 32 saddles came out over 4 kJ/mol lower. The largest fall in a barrier was 41 kJ/mol (13%). The reaction enthalpies moved by a mean of 0.1 kJ/mol (0.04%). That leaves out 1 whose repeat hadn't ended.", "products_less_reactants": {"enthalpy_at_298_K_kJ_per_mol": {"ωB97M-V": 42.0, "PBE0-D3(BJ)": 36.7, "r²SCAN-D4": 47.7, "ωB97M(2)": 42.9, "CCSD(T)": 32.7}, "agreement": "The 5 values agree on its sign. They span 15 kJ/mol, or 36% of ωB97M-V's.", "its_parts_kJ_per_mol": {"ωB97M-V electronic energy": 46.1, "spin–orbit shift": 0.0, "PBE0-D3(BJ) zero-point energy": -4.8, "heating to 298 K": 0.8}, "PBE0-D3(BJ)_entropy_at_298_K_J_per_mol_K": -3, "ωB97M-V_Gibbs_energy_at_1_bar_kJ_per_mol": {"298 K": 43, "500 K": 43, "700 K": 42}, "D3(BJ)_dispersion's_part_of_PBE0's_value_kJ_per_mol": -3.4}, "barrier": {"path": "One step, in the reactant's spin, in which one molecule of the co-reactant binds to the centre, and passes a hydrogen to the leaving ligand's donor atom. No other mechanism was searched, and one may be faster. Any complex of the two reactants isn't calculated here. Where a Lewis acid meets a base such as NH3 or H2O, the barrier from their complex can be higher by 100 kJ/mol or more.", "search": "It's the lowest found in 16 tries with the learned potential OrbMol-v2, refined in PBE0-D3(BJ). It was followed downhill to both sides in PBE0-D3(BJ) too. ", "check_against_measurements": "This kind of step is unchecked, as the check had no such case. A check on 9 measured activation energies (of β-hydride elimination from alkyls of B, Al and Ga, and of the decay of SiH4, Si2H6 and GeH4) missed its marks, as only 5 gave a saddle in PBE0. With ωB97M-V added for such saddles, 9 of the same cases give one, and ωB97M-V is off by a mean of 10 kJ/mol (6.3%), and most on Si2H6, whose saddle lies under its products. Its changes between like molecules are 83% off, and too few are clear for a verdict.", "from_the_separate_reactants_to_the_saddle_without_tunnelling": {"enthalpy_at_298_K_kJ_per_mol": {"ωB97M-V": 42.2, "PBE0-D3(BJ)": 35.6, "r²SCAN-D4": 37.1, "ωB97M(2)": 39.8, "CCSD(T)": 34.1}, "agreement": "The 5 values agree on its sign. They span 8 kJ/mol, or 19% of ωB97M-V's.", "its_parts_kJ_per_mol": {"ωB97M-V electronic energy": 46.5, "spin–orbit shift": 0.0, "PBE0-D3(BJ) zero-point energy": 0.8, "heating to 298 K": -5.0}, "PBE0-D3(BJ)_entropy_at_298_K_J_per_mol_K": -145, "ωB97M-V_Gibbs_energy_at_1_bar_kJ_per_mol": {"298 K": 86, "500 K": 116, "700 K": 145}, "D3(BJ)_dispersion's_part_of_PBE0's_value_kJ_per_mol": -8.3}, "saddle_in_PBE0-D3(BJ)": {"imaginary_wavenumber_cm⁻¹": 205, "breaking": [{"bond": "N–H", "length_Å": 1.45, "order": 0.32}, {"bond": "Mo–F", "length_Å": 2.392, "order": 0.15}], "forming": [{"bond": "F–H", "length_Å": 1.028, "order": 0.48}, {"bond": "Mo–N", "length_Å": 2.057, "order": 0.67}], "moving_hydrogen's_intrinsic_charge_e": 0.41, "centre's_intrinsic_charge_e": 1.86, "atoms_Å": "Mo 0.000 0.000 0.000; O 0.378 -0.972 -1.293; O -1.231 1.001 -0.506; F 1.279 -1.117 1.685; F 1.354 1.190 0.398; N -1.038 -1.203 1.306; H 0.295 -1.364 1.853; H -1.800 -0.759 1.801; H -1.382 -2.066 0.901"}}, "rates": {"method": "Transition-state theory for this one path, with no tunnelling or recrossing, for a free precursor molecule in 100 Pa of the co-reactant. It's capped where the step or its reverse would outrun the collisions of hard spheres 5 Å across. Where the two bind by over about 90 kJ/mol, most of the precursor can be held as their complex, and reacts more slowly than this. It's the forward rate alone, in the high-pressure limit, so a small molecule at a reactor's pressure can be far slower, and a surface far faster. The rates aren't checked against measurements, and an error of 10 kJ/mol changes one 8-fold at 300 °C. The methods share their entropies, whose error can be tenfold too, and isn't in the spread.", "200 °C": {"log10_of_the_rate_per_s": {"ωB97M-V": -2.3, "PBE0-D3(BJ)": -1.6, "r²SCAN-D4": -1.8, "ωB97M(2)": -2.1, "CCSD(T)": -1.4}, "spread_across_methods_in_powers_of_ten": 0.9, "in_ωB97M-V": {"set_by": "the saddle", "ΔH_kJ_per_mol": 42, "log10_of_the_prefactor_of_exp(−ΔH/RT)_per_s": 2.4}}, "300 °C": {"log10_of_the_rate_per_s": {"ωB97M-V": -1.5, "PBE0-D3(BJ)": -0.8, "r²SCAN-D4": -1.0, "ωB97M(2)": -1.2, "CCSD(T)": -0.7}, "spread_across_methods_in_powers_of_ten": 0.7, "in_ωB97M-V": {"set_by": "the saddle", "ΔH_kJ_per_mol": 43, "log10_of_the_prefactor_of_exp(−ΔH/RT)_per_s": 2.5}}, "400 °C": {"log10_of_the_rate_per_s": {"ωB97M-V": -0.8, "PBE0-D3(BJ)": -0.3, "r²SCAN-D4": -0.4, "ωB97M(2)": -0.6, "CCSD(T)": -0.2}, "spread_across_methods_in_powers_of_ten": 0.6, "in_ωB97M-V": {"set_by": "the saddle", "ΔH_kJ_per_mol": 44, "log10_of_the_prefactor_of_exp(−ΔH/RT)_per_s": 2.6}}}, "species": [{"species": "MoO2F2", "name": "difluorodioxomolybdenum", "formula": "F2MoO2", "spin": "singlet", "starts_relaxed": {"by the learned potential": 16, "by DFT, until clearly higher": 3}, "in_PBE0-D3(BJ)": {"bonds_to_the_centre": [{"ligand": "O", "count": 2, "distances_Å": {"Mo–O": 1.66}, "bond_order": 1.88, "relaxed_force_constant_N_per_m": 900, "ligand's_intrinsic_charge_e": -0.5}, {"ligand": "F", "count": 2, "distances_Å": {"Mo–F": 1.838}, "bond_order": 0.71, "relaxed_force_constant_N_per_m": 467, "ligand's_intrinsic_charge_e": -0.48}], "angles_degrees": {"F–Mo–F": [111], "F–Mo–O": [110], "O–Mo–O": [107]}, "centre's_charge_e": {"intrinsic": 1.96, "Bader": 2.8}, "dipole_moment_D": 0.89, "highest_filled_level_eV": -10.11, "orbital_gap_eV": 6.83, "zero_point_energy_kJ_per_mol": 29.4, "entropy_at_298_K_J_per_mol_K": 315, "strongest_harmonic_infrared_bands_[cm⁻¹,km/mol]": [[282, 18], [710, 108], [730, 172], [1050, 242], [1085, 90]], "atoms_Å": "Mo 0.000 0.000 0.000; O -0.230 -1.181 -1.144; O -1.489 0.676 0.289; F 0.653 -0.750 1.546; F 1.149 1.280 -0.649"}}, {"species": "NH3", "name": "ammonia", "formula": "H3N", "smiles": "N", "spin": "singlet"}, {"species": "MoO2F(NH2)", "name": "amidofluorodioxomolybdenum", "formula": "H2FMoNO2", "spin": "singlet", "starts_relaxed": {"by the learned potential": 24, "by DFT, until clearly higher": 3}, "in_PBE0-D3(BJ)": {"bonds_to_the_centre": [{"ligand": "O", "count": 2, "distances_Å": {"Mo–O": 1.672}, "bond_order": 1.81, "relaxed_force_constant_N_per_m": 852, "ligand's_intrinsic_charge_e": -0.55}, {"ligand": "F", "count": 1, "distances_Å": {"Mo–F": 1.854}, "bond_order": 0.67, "relaxed_force_constant_N_per_m": 434, "ligand's_intrinsic_charge_e": -0.51}, {"ligand": "NH2", "count": 1, "distances_Å": {"Mo–N": 1.917}, "bond_order": 1.02, "relaxed_force_constant_N_per_m": 406, "ligand's_intrinsic_charge_e": -0.23}], "angles_degrees": {"F–Mo–N": [110], "F–Mo–O": [110], "N–Mo–O": [108], "O–Mo–O": [111]}, "centre's_charge_e": {"intrinsic": 1.83, "Bader": 2.69}, "dipole_moment_D": 3.76, "highest_filled_level_eV": -8.96, "orbital_gap_eV": 6.6, "zero_point_energy_kJ_per_mol": 90.3, "entropy_at_298_K_J_per_mol_K": 331, "strongest_harmonic_infrared_bands_[cm⁻¹,km/mol]": [[476, 154], [693, 143], [732, 115], [1031, 262], [3577, 104]], "atoms_Å": "Mo 0.000 0.000 0.000; O -0.410 -1.121 -1.171; O 0.325 1.484 -0.698; F -1.377 0.166 1.229; N 1.592 -0.608 0.877; H 2.333 0.010 1.174; H 1.888 -1.573 0.886"}}, {"species": "HF", "name": "hydrogen fluoride", "formula": "HF", "smiles": "F", "spin": "singlet"}], "run_times": ["search over shapes, conformers and spins, with the learned potential OrbMol-v2, 4 runs (2 to 7 atoms): 10 to 29 s each on 4 vCPUs (AMD EPYC).", "PBE0-D3(BJ) relaxations and vibrations, in the DFT code, 4 runs (2 to 7 atoms): 4 to 236 s each on 4 vCPUs (AMD EPYC).", "single points in four functionals, with PBE0's charges and bond orders, in the DFT code, 5 runs (2 to 9 atoms): 9 to 56 s each on 4 vCPUs (AMD EPYC).", "PBE0 single points without and with spin–orbit coupling, in the DFT code, 5 runs (2 to 9 atoms): 3 to 7 s each on 4 vCPUs (AMD EPYC).", "CCSD(T) in a triple-zeta basis, and MP2 in a quadruple-zeta one, in the DFT code, 2 runs (5 to 7 atoms): 19 to 30 s each on 8 vCPUs (AMD EPYC).", "CCSD(T) in a triple-zeta basis, and MP2 in a quadruple-zeta one, in the DFT code, 2 runs (2 to 4 atoms): 3 s each on 4 vCPUs (AMD EPYC).", "search for the saddle point, with the learned potential OrbMol-v2 (9 atoms): 64 s on 4 vCPUs (AMD EPYC).", "PBE0-D3(BJ) saddle search and vibrations, in the DFT code (9 atoms): 413 s on 4 vCPUs (AMD EPYC).", "CCSD(T) in a triple-zeta basis, and MP2 in a quadruple-zeta one, in the DFT code (9 atoms): 39 s on 16 vCPUs (AMD EPYC)."]}